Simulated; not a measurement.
{"material": "amorphous Si₈₄P₁₆ oxide", "family": "silicate glasses and oxynitrides", "design": {"base": "Si", "second": "P", "second_percent": 16, "third": null, "third_percent": 0, "fourth": null, "fourth_percent": 0, "nitrogen": 0}, "nominal_atomic_percent": {"O": 67.53, "P": 5.19, "Si": 27.27}, "method": "One cell of this glass, which learned potentials quenched from the melt and DFT then relaxed. One cell's values scatter about the glass's. Springs kept the hot anions from pairing. So fast a quench leaves more disorder than a real glass has, and the composition may really crystallise or unmix. VASP then calculated the cells in r²SCAN+rVV10 at one k-point, without spin. A cell counts as relaxed if no force is over 0.15 eV/Å. A learned potential proposes how the ions follow a strain or a field, and directions in which it slides are pinned. That can leave one cell's modulus a fifth too high. The moduli are Voigt's averages, an upper bound. Neighbours are counted within 1.32 times the cation's usual distance to its three nearest anions, and their means are over the cations. The mean bond length averages each kind of bond's median. The formation energy is from the elements' crystals and molecules, whose runs had their own cutoff and k-meshes, with no correction. The electrons' responses are plain r²SCAN's. The spectrum is of independent electrons on a finer mesh, with the empty bands raised by HSE06's shift. Tauc's line is fitted where α is 30,000 to 200,000 per cm, and no gap is given where it ends well below the cells' lowest transitions. The index is at 633 nm, from ε∞ in a finite field, with that spectrum's dispersion.", "check_against_measurements": {"summary": "Against measurements on dense films and bulk glasses of oxides and oxynitrides, this method's mean error, and its root-mean-square error in a change, were: density 1% low and 5% (45 cases); Young's modulus 18% low and 21% (29 cases); index 1% high and 3% (34 cases); dielectric constant κ 3% low and 37% (76 cases); Tauc gap 13% low and 23% (31 cases, and 1 with no value). Over amorphous materials of all sorts, they were 1% high and 2% for 50 bond lengths, and 1% high and 13% for 53 coordination numbers. No formation energy or thermal conductivity was compared.", "properties": {"density": {"bar": "met", "least_change_taken_as_resolved": "12%"}, "Young's modulus": {"bar": "missed, with an error in a change of 21% (23% among films), against a bar of 11% and 64% for predicting no change", "least_change_taken_as_resolved": "26%"}, "refractive index": {"bar": "missed, with an error in a change of 4.1% among films, against a bar of 3.5% and 19% for predicting no change", "least_change_taken_as_resolved": "7%"}, "dielectric constant κ": {"bar": "missed, with an error in a change of 37% (45% among films), against a bar of 15% and 90% for predicting no change", "least_change_taken_as_resolved": "57%"}, "Tauc gap": {"bar": "missed, with an error in a change of 23%, against a bar of 9% and 39% for predicting no change", "least_change_taken_as_resolved": "26%"}, "mean bond length": {"bar": "missed, with an error in a change of 2.7% among films, against a bar of 2% and 22% for predicting no change", "least_change_taken_as_resolved": "4%"}, "mean coordination number": {"bar": "missed, with an error in a change of 13% (15% among films), against a bar of 10% and 69% for predicting no change", "least_change_taken_as_resolved": "17%"}}}, "atoms_in_the_cell": {"O": 69, "P": 6, "Si": 27}, "density_g_per_cm3": 2.254, "youngs_modulus_gpa": 55.848, "mean_coordination": 3.97, "mean_bond_length_angstrom": 1.604, "formation_energy_ev_per_atom": -2.801, "bulk_modulus_gpa": 36.81, "shear_modulus_gpa": 22.391, "failures": [], "structure_from_the_learned_potential": {"cubic_cell_side_angstrom": 11.441, "positions_angstrom": {"O": [[0.596, 8.53, 10.972], [3.874, 0.012, 8.981], [5.165, 9.581, 3.767], [2.904, 3.969, 0.336], [9.262, 4.986, 10.983], [3.57, 3.043, 8.724], [1.403, 9.115, 4.482], [5.814, 9.85, 9.453], [5.064, 0.23, 2.2], [5.126, 4.989, 7.811], [1.918, 2.33, 5.299], [7.068, 10.365, 0.79], [1.948, 0.536, 7.212], [8.138, 6.516, 1.431], [7.561, 0.235, 2.951], [11.252, 0.983, 5.693], [2.135, 8.817, 8.991], [0.008, 4.536, 5.68], [1.365, 10.775, 10.25], [8.088, 5.033, 8.72], [1.723, 6.279, 11.432], [4.569, 1.081, 6.751], [11.247, 8.408, 6.517], [0.815, 6.729, 4.729], [10.58, 0.119, 3.197], [8.047, 8.36, 5.137], [0.456, 4.991, 3.156], [4.484, 7.967, 8.225], [6.356, 1.583, 4.863], [8.944, 1.654, 4.664], [3.497, 9.997, 6.923], [4.32, 3.02, 4.854], [6.773, 1.528, 0.746], [0.386, 1.68, 10.116], [2.693, 2.854, 2.781], [7.763, 10.951, 5.476], [2.312, 1.431, 0.472], [9.718, 4.446, 1.987], [1.041, 4.241, 9.828], [8.457, 0.241, 10.624], [7.578, 6.014, 3.909], [6.178, 4.716, 1.93], [2.314, 7.703, 6.633], [5.604, 7.315, 5.046], [11.084, 2.633, 3.591], [3.402, 5.403, 9.634], [7.58, 6.291, 6.574], [2.866, 10.157, 2.624], [2.363, 4.794, 4.65], [9.074, 9.654, 7.264], [8.731, 9.142, 10.661], [10.1, 3.368, 9.119], [4.49, 10.913, 11.303], [0.591, 3.26, 1.239], [3.918, 0.402, 4.43], [5.869, 7.366, 2.44], [10.716, 6.687, 0.915], [1.295, 8.083, 1.965], [6.06, 0.851, 9.754], [9.529, 7.238, 8.194], [3.412, 7.699, 3.482], [7.78, 2.839, 10.113], [6.978, 7.463, 8.869], [9.667, 1.651, 1.361], [6.477, 9.298, 7.033], [11.137, 9.424, 8.874], [9.487, 10.518, 1.205], [0.2, 0.104, 0.943], [0.65, 2.668, 7.673]], "P": [[0.825, 5.188, 4.664], [4.099, 4.405, 8.652], [0.939, 9.384, 9.768], [5.032, 11.113, 9.971], [10.283, 0.359, 1.673], [8.421, 10.325, 0.002]], "Si": [[0.708, 7.326, 0.678], [7.297, 1.437, 10.676], [3.481, 0.107, 7.407], [0.209, 3.002, 9.177], [7.842, 9.554, 6.203], [8.803, 4.055, 9.771], [1.077, 8.031, 5.631], [7.205, 6.941, 5.152], [6.565, 0.24, 1.686], [2.202, 4.933, 10.7], [7.645, 0.739, 4.474], [10.476, 1.358, 4.33], [2.225, 8.744, 3.111], [2.175, 2.86, 1.257], [5.969, 8.614, 8.398], [5.017, 7.952, 3.667], [1.09, 0.701, 11.158], [9.416, 5.688, 0.976], [11.069, 3.753, 2.45], [4.228, 10.794, 3.24], [2.822, 3.253, 4.349], [10.204, 8.623, 7.724], [1.058, 1.679, 6.479], [3.141, 8.614, 7.658], [4.81, 1.523, 5.213], [6.873, 6.035, 2.391], [8.048, 6.502, 8.097]]}}, "structure_relaxed_by_dft": {"cubic_cell_side_angstrom": 11.469, "positions_angstrom": {"O": [[0.639, 8.531, 10.995], [3.828, 0.053, 9.057], [5.208, 9.56, 3.709], [2.935, 3.95, 0.345], [9.265, 5.018, 11.052], [3.576, 3.08, 8.814], [1.377, 9.107, 4.5], [5.824, 9.973, 9.376], [5.014, 0.254, 2.226], [5.107, 5.029, 7.86], [2.001, 2.313, 5.349], [7.06, 10.435, 0.852], [1.87, 0.579, 7.304], [8.167, 6.549, 1.518], [7.506, 0.383, 2.949], [11.28, 1.063, 5.693], [2.154, 8.85, 9.021], [0.104, 4.488, 5.616], [1.285, 10.795, 10.24], [8.031, 5.086, 8.821], [1.717, 6.266, 0.05], [4.468, 1.161, 6.834], [11.281, 8.315, 6.528], [0.94, 6.685, 4.749], [10.597, 0.18, 3.188], [8.077, 8.279, 5.144], [0.551, 5.003, 3.115], [4.529, 8.054, 8.191], [6.415, 1.417, 5.132], [8.966, 1.718, 4.657], [3.452, 10.089, 6.975], [4.404, 2.93, 4.774], [6.701, 1.565, 0.715], [0.337, 1.699, 10.107], [2.686, 2.745, 2.77], [8.033, 10.875, 5.308], [2.298, 1.407, 0.407], [9.79, 4.495, 2.012], [1.051, 4.254, 9.883], [8.415, 0.254, 10.677], [7.52, 5.926, 3.938], [6.253, 4.632, 1.843], [2.347, 7.745, 6.657], [5.606, 7.329, 5.07], [11.143, 2.669, 3.575], [3.391, 5.434, 9.683], [7.561, 6.255, 6.603], [2.86, 10.179, 2.673], [2.456, 4.739, 4.596], [9.12, 9.604, 7.252], [8.71, 9.195, 10.757], [10.118, 3.472, 9.145], [4.579, 10.954, 11.325], [0.616, 3.252, 1.216], [3.984, 0.302, 4.524], [5.846, 7.279, 2.457], [10.727, 6.736, 0.911], [1.287, 8.109, 1.981], [6.046, 0.918, 9.739], [9.553, 7.188, 8.206], [3.41, 7.72, 3.511], [7.824, 2.852, 10.14], [7.024, 7.589, 8.82], [9.682, 1.703, 1.344], [6.522, 9.419, 6.963], [11.169, 9.354, 8.887], [9.471, 10.606, 1.235], [0.157, 0.135, 0.915], [0.641, 2.755, 7.689]], "P": [[0.93, 5.156, 4.621], [4.097, 4.439, 8.712], [0.937, 9.379, 9.784], [5.045, 11.194, 9.972], [10.286, 0.412, 1.667], [8.396, 10.384, 0.052]], "Si": [[0.705, 7.343, 0.696], [7.276, 1.476, 10.695], [3.407, 0.161, 7.488], [0.187, 3.053, 9.201], [7.921, 9.536, 6.141], [8.805, 4.107, 9.829], [1.104, 8.005, 5.646], [7.193, 6.883, 5.163], [6.509, 0.306, 1.691], [2.213, 4.937, 10.766], [7.704, 0.739, 4.498], [10.501, 1.422, 4.326], [2.22, 8.757, 3.135], [2.197, 2.819, 1.235], [6.007, 8.728, 8.335], [5.03, 7.926, 3.664], [1.042, 0.709, 11.141], [9.425, 5.731, 1.014], [11.139, 3.781, 2.427], [4.246, 10.786, 3.269], [2.889, 3.181, 4.323], [10.237, 8.565, 7.726], [1.049, 1.742, 6.508], [3.155, 8.675, 7.677], [4.838, 1.461, 5.292], [6.862, 5.939, 2.379], [8.035, 6.517, 8.116]]}}, "run_times": ["melt and quench on the learned potential PET-MAD-S 1.6, 4 runs (102 atoms): 7,187 to 7,778 s each on 4 vCPUs (AMD EPYC).", "r²SCAN+rVV10 relaxation in VASP, 6 runs (98 to 102 atoms): 264 to 1,124 s each on 16 vCPUs (AMD EPYC, Intel Xeon).", "r²SCAN response to a field in VASP, 4 runs (98 to 102 atoms): 877 to 1,193 s each on 16 vCPUs (AMD EPYC, Intel Xeon).", "r²SCAN+rVV10 force constants in VASP, 4 runs (98 to 102 atoms): 394 to 978 s each on 16 vCPUs (AMD EPYC).", "r²SCAN+rVV10 elastic constants in VASP, 6 runs (98 to 102 atoms): 722 to 1,436 s each on 16 vCPUs (AMD EPYC, Intel Xeon).", "HSE06 levels in VASP, 4 runs (98 to 102 atoms): 115 to 162 s each on 16 vCPUs (AMD EPYC, Intel Xeon).", "r²SCAN optical spectrum in VASP, 4 runs (98 to 102 atoms): 301 to 1,085 s each on 16 vCPUs (AMD EPYC, Intel Xeon).", "melt and quench on the learned potential PET-MAD-S 1.6 (with VASP's single points, to correct its pressure), 2 runs (98 atoms): 4,792 to 4,874 s each on 4 vCPUs (AMD EPYC).", "r²SCAN response to a field in VASP (again, by damped steps, as the Born charges had missed their sum rule), 2 runs (98 to 102 atoms): 1,338 to 2,872 s each on 16 vCPUs (AMD EPYC, Intel Xeon)."]}